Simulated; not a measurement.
{"formula": "In2AlN3", "space_group": "Cmc2_1", "property": "surface energy and band edges", "of": {"face": "(1 0 0)", "termination": "In, with N at 0.11 Å beneath it as cut"}, "method": {"name": "r²SCAN on a slab, with HSE06 for the band edges that are marked so", "program": "dft", "known_error": "In our tests on ten faces, ionisation energies were on average 0.4 eV off in HSE06 and 0.8 in r²SCAN, and up to 1.1 and 1.7 too low (MgO), and seven faces' affinities 0.3 and 0.4 eV off on average, and up to 0.9 and 1.2; the surface energy is untested."}, "notes": ["The band edges are the crystal's own, and leave out the face's states in the gap.", "The cut breaks 12.5 In–N (2.16 Å) bonds per nm², for the two new faces together.", "The slab is bare and stoichiometric. A learned potential (PET-OMat) chose its cut and starting positions, from which r²SCAN relaxed it, with its middle held. A reconstruction may have been missed.", "The remaining notes are on the crystal's structure and ground state.", "The gap in r²SCAN is typically 20 to 30% too narrow, by our tests."], "values": {"surface_energy_J_per_m2": 1.7, "ionisation_energy_eV": 5.46, "electron_affinity_eV": 4.1, "ionisation_energy_hse06_eV": 5.82, "electron_affinity_hse06_eV": 3.76, "gap_at_face_eV": 1.22, "filled_surface_states_above_valence_top_eV": 0.14, "tensile_surface_stress_averaged_over_directions_N_per_m": 0.6, "outer_atoms_move_out_from_slab_middle_A": {"In": -0.15}}, "structure": {"cell": {"a": 10.206, "b": 5.874, "c": 5.442}, "sites": [["In", "8b", 0.1619, 0.1736, 0], ["Al", "4a", 0, 0.341, 0.4976], ["N", "4a", 0, 0.3681, 0.1487], ["N", "8b", 0.1512, 0.1817, 0.601]], "relaxed_in": "r²SCAN", "starting_structure": "a calculated one from the Alexandria database", "slab": {"atoms": 48, "thickness_A": 20.4, "surface_cell": {"a": 5.44, "b": 5.87, "gamma": 90.0}}}, "ground_state": {"method": "r²SCAN", "program": "dft", "energy_above_hull_meV_per_atom": 12, "magnetic_order": "none"}, "run_times": {"this_property": ["The learned potential PET-OMat, first guess at the structure, which DFT may not use (12 atoms): 8 s on 4 vCPUs (AMD EPYC).", "The learned potential PET-OMat, screening and relaxations of candidate slabs, 4 runs (at most 128 atoms): from 81 s (1 face) to 6.6 min (12 faces) on 16 vCPUs, summing to 11 min.", "r²SCAN relaxation in a fixed cell (36 atoms, 9 k-points, cell with vacuum, 4 steps): 26 s on 4 vCPUs (AMD EPYC).", "r²SCAN relaxation in a fixed cell, 5 runs (cell with vacuum): from 18 s (48 atoms, 9 k-points, 4 steps) to 31 s (72 atoms, 6 k-points, 6 steps) on 16 vCPUs (AMD EPYC), summing to 1.9 min.", "r²SCAN single point, 9 runs: from 7 s (12 atoms, 80 k-points) to 59 s (36 atoms, 16 k-points, cell with vacuum) on 4 vCPUs, summing to 3.5 min.", "r²SCAN single point, 12 runs: from 17 s (48 atoms, 16 k-points, cell with vacuum) to 4.0 min (72 atoms, 60 k-points, cell with vacuum) on 16 vCPUs (AMD EPYC), summing to 9.8 min.", "r²SCAN single point with band energies, 3 runs (cell with vacuum): from 44 s (48 atoms, 16 k-points, bands at 28 k-points) to 73 s (48 atoms, 16 k-points, bands at 38 k-points) on 16 vCPUs (AMD EPYC), summing to 3.0 min.", "r²SCAN single point with band energies, 2 runs (12 atoms, bands at 1 k-point): 8 s (48 k-points) and 10 s (90 k-points) on 4 vCPUs (AMD EPYC).", "HSE06 single point with band energies (12 atoms, 90 k-points, bands at 1 k-point): 49 s on 16 vCPUs (Intel Xeon).", "HSE06 single point, 3 runs (cell with vacuum): from 4.4 min (36 atoms, 9 k-points) to 12 min (48 atoms, 6 k-points) on 16 vCPUs (AMD EPYC), summing to 22 min.", "Together these used 13 vCPU-hours.", "These runs were for 5 cuts of its faces together."]}}